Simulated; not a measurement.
{"formula": "SrCu4Al2", "space_group": "I4/mcm", "property": "Bader charges", "method": {"name": "r²SCAN, with Bader's analysis of the density", "program": "our DFT code", "known_error": "In our tests on over 100 crystals, our DFT code's and VASP's mean charges of an element differed by 0.01 e in the median, and by about 0.3 e at most, in perchlorates, where our DFT code's match a calculation with all the electrons."}, "notes": ["A Bader charge is not an oxidation state: in a salt it's usually smaller, and in an alloy it also counts how the atoms share the space.", "Our own script averages the atoms' charges, and gives any maximum of the density on a bond between two like atoms of a non-metal or metalloid to those atoms.", "Electrons between the atoms, as in an electride, count as an atom's unless the density has a maximum there."], "structure": {"cell": {"a": 7.778, "c": 7.54}, "sites": [["Sr", "4a", 0, 0, 0.25], ["Cu", "16l", 0.1406, 0.6406, 0.1623], ["Al", "8h", 0.3466, 0.8466, 0]], "relaxed_in": "r²SCAN", "starting_structure": "a calculated one from the Alexandria database"}, "values": {"mean_charges_e": {"Sr": 1.32, "Cu": -0.92, "Al": 1.17}, "mean_basin_volumes_Å3": {"Sr": 18.4, "Cu": 18.0, "Al": 11.8}}, "ground_state": {"method": "r²SCAN", "program": "our DFT code", "energy_above_hull_meV_per_atom": 25, "magnetic_order": "none"}, "run_times": {"this_property": ["Our DFT code, r²SCAN single point with Bader charges (14 atoms, 8×8×8 k-mesh): 55 s on 4 vCPUs (AMD EPYC)."]}}